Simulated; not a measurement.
{"subject": "A step of wet etching: the In–O bond of In(OH)₂(H₂O)–OSi(OH)₃, attacked in water by HCl, with 3 further water molecules", "context": "The cluster is a free molecule that stands for one site of a silicate of In, with no lattice to hold it. A metal starts with at most four neighbours here, fewer than it has in many solids, and so may react far more easily than its film. Its levels include its uptake of water, which is taken to be fast, so they aren't like for like with a nonmetal's. It can take up only the case's own few waters, which it shares with any second metal, so it may still have too few. The etchant is met in hydrochloric acid and the SC-2 clean. Clusters and etchants are crossed systematically, so this needn't be a workable etch, and one step's rate isn't a film's etch rate.", "cluster_smiles": "O[Si](O)(O)[O:2][In:1]([OH])([OH])<-[OH2]", "etchant_smiles": "[ClH:3]", "numbered_atoms": "1 is the centre, 2 leaves it, and 3 or an atom like it attacks. Protons on N, O, S and halogens are free to move, so the names are of the starting forms.", "total_charge": 0, "method": {"search": "A learned potential (OrbMol-v2), with a correction for the solvent that we fitted to DFT, searched at random for the complexes, intermediates and saddles, with protons passing directly or by way of the other molecules. It kept only paths on which the named etchant breaks the named bond, though a water may bind the centre too, and which leave the cluster's other bonds whole. So an attack by another of the molecules, on another bond or on a capping group may be faster. It also left out structures with a further bridge to a metal, which can be much lower. Most of that search ran on a quicker network that we taught to copy the potential, which then refined the lowest. A second search tried more of the waters on each metal, and other ways of sharing them and their protons, at the minima and saddles of the likelier paths, and a third did so again at those that then seemed to decide the barrier. DFT converged those that seemed clearly lower, and ωB97M-V chose among them. B3LYP-D4 binds each of a metal's ligands about 10 kJ/mol more weakly than ωB97M-V. That, and its liking for H₃O⁺, were then allowed for in choosing those forms, the paths and the side wells. All structures are closed shells, so no path by way of radicals, or of the solid's own electrons and holes, was searched.", "structures_and_vibrations": "B3LYP-D4 in PySCF, in a C-PCM continuum of water with SMD's radii (but at least 2 Å for metals), then converged the lowest candidates, followed each saddle downhill to both its ends by relaxations in short steps, and gave the vibrations, by differences of its forces. Its basis is def2-SVP on H to F, and def2-TZVP on heavier atoms without the main groups' f functions, with diffuse functions on N, chalcogens and halogens. Every structure, vibration and energy here is from DFT or beyond. ", "energies": "Final energies are single points by PySCF, in the def2-TZVPD basis with density fitting, in SMD's continuum of water at 25 °C, with SMD18's radii for Br and I and at least 2 Å for each metal. Elements past Kr have def2's scalar-relativistic core potentials, and there is no other relativity, no spin–orbit coupling and no counterpoise correction. The second continuum is C-PCM, with 1.2 times the van der Waals radii (1.32 Å for H, and at least 2.4 Å for metals) and no surface tensions. The values in a vacuum are on the same structures. There most ions with two or more negative charges don't bind their last electrons, which only the basis holds in. CCSD(T) is a composite estimate of its basis limit in a vacuum, with ωB97M-V's solvation energy added: Hartree–Fock in quadruple zeta, MP2's correlation extrapolated from triple and quadruple zeta (both by PySCF), and Psi4's DLPNO-CCSD(T) less its local MP2 in triple zeta, with its normal cut-offs, but for a tight one on pairs and looser ones on triples. The bases are jun-cc-pV(n+d)Z for H, B to F and Al to Cl, cc-pwCVnZ for the d block, and aug-cc-pwCVnZ less its highest diffuse shell for the heavier p block, with core potentials from Cu on. The d block's outer cores and the heavier p block's d shells are correlated, and other cores are frozen. On 14 small reactions of ours, the local approximation was 0.014 eV (0.6% of their mean size) from canonical CCSD(T) on average, and at most 0.04 eV (3%), and bound every complex a little too weakly.", "charges_and_bond_orders": "Charges, Wiberg's bond orders (both in intrinsic atomic orbitals) and frontier levels are ωB97M-V's in SMD. Atoms are numbered by their lines in that point's own structure, and angles are in degrees.", "free_energies": "A free energy adds to each method's energy the zero-point and thermal terms of a rigid rotor and harmonic oscillator, with Grimme's free-rotor entropy for soft modes, at 1 mol/L. Each state is the lowest arrangement that was found for it, with no symmetry number or entropy of conformers, so values are for one bond. Changes of conformer and of hydrogen bonds, the moves of protons away from an intermediate's centre or within the reactants' and products' complexes, and a metal's uptake of water are all taken to be fast.", "barriers_and_rates": "The barrier is the largest rise in free energy along the path, from the separate reactants, their complex, or any intermediate that is reached before that rise's top. B3LYP-D4, with estimated thermal terms, judges which minima off the path are so reached. But where such a minimum seemed deep enough to raise the barrier, and its way in lay within about 30 kJ/mol of that top, ωB97M-V at 25 °C settles it for all methods. Every method's barrier is along the path that is lowest by ωB97M-V, which needn't be its own lowest. Rates are Eyring's, with no tunnelling or recrossing. The continuum is that of pure water at 25 °C at every temperature, which is a rough stand-in for a hot or concentrated bath, and its own entropy is counted in the energy. Bringing molecules together costs a gas's entropy here, so a barrier from the separate reactants probably grows too fast with temperature, by roughly 15 kJ/mol in 100 K, and these rates give no reliable activation energy."}, "known_errors": "These calculations missed their check against measurements, in every method. On 31 measured rates of molecules in water, ωB97M-V's barriers are 13 kJ/mol (17%) off on average, which is over a hundredfold in rate. It orders 49 of 53 clearly different pairs of molecules' rates rightly, but its differences are about as far off as the measured ones are large. Against 19 etch rates of Si, Ge and their compounds, each taken as one site's barrier, it's 27 kJ/mol (30%) off, and orders only 16 of 21 clear pairs rightly, so it doesn't predict selectivities. Its 22 activation energies are 30 kJ/mol (51%) too low on average. No molecule tested an oxidation, fluoride's attack on Si, or any bond of Si or Ge but Si–O, and nothing tested HfO₂, ZrO₂, a low-k film or any III–V compound but AlN. For metals, ωB97M-V's barriers are 15 kJ/mol (29%) too low on average for eight exchanges on dissolved Al and Ga. Against nine etch rates of metals' oxides they are 44 (54%) too low, and order only 8 of 14 clear pairs rightly. In our own tests, three new searches in place of the one, with an earlier and less thorough way of following them up, moved 102 barriers by 4 kJ/mol (6%) on average, 13 of them by over 10, and by at most 26. Converging and vibrating the structures again in a triple-zeta basis on every atom moved 21 smaller cases' barriers by 1.2 kJ/mol (1.4%) on average, and by at most 4. The forces leave out the grid's response. Adding it, on a finer grid, moved 34 structures' free energies by 0.3 kJ/mol on average (0.4% of a typical barrier), and by at most 3.", "separate_reactants": {"about": "The zero of every level is the cluster alone at 1 mol/L, and the etchant together with its waters at 1 mol/L, each in the continuum. That leaves out the coming together of Cl⁻ and H₃O⁺ from a dilute bath, whose free energy is +22 kJ/mol by ωB97M-V at 1 mol/L, from three waters round each. Its metal has taken up no more water there, so the other levels include any that it then binds.", "cluster": {"centre": "In6", "centre's_charge": 1.67, "centre's_neighbours": [{"atoms": "In6–O5", "group": "O(Si), which leaves", "length_ang": 2.059, "bond_order": 0.5, "charge": -1.08, "hydrogen_bonds_accepted": 0}, {"atoms": "In6–O7", "group": "OH", "length_ang": 2.037, "bond_order": 0.63, "charge": -0.98, "hydrogen_bonds_accepted": 0, "angle_from_the_leaving_atom": 112}, {"atoms": "In6–O8", "group": "OH₂", "length_ang": 2.235, "bond_order": 0.29, "charge": -0.74, "hydrogen_bonds_accepted": 0, "angle_from_the_leaving_atom": 94}, {"atoms": "In6–O9", "group": "OH", "length_ang": 2.036, "bond_order": 0.63, "charge": -0.98, "hydrogen_bonds_accepted": 0, "angle_from_the_leaving_atom": 109}], "highest_filled_eV": -10.8, "lowest_empty_eV": 0.051}, "etchant_with_its_waters": {"molecules": "Cl⁻ + H₃O⁺ + 2 H₂O", "highest_filled_eV": -9.665}}, "mechanism": "binding first: the metal takes a new group, beside its waters or in place of one, and the bond breaks afterwards", "lowest_path_found": [{"point": "the reactants' complex", "molecules": "InSiH₁₂O₉⁺ + Cl⁻ + H₂O", "free_energy_at_25_C_kJ_per_mol": {"ωB97M-V": -81.0, "PBE0-D3(BJ)": -66.7, "r²SCAN-D4": -79.7, "LC-ωPBE-D3(BJ)": -71.6, "ωB97M-V in C-PCM": -97.0}, "energy_without_thermal_terms_by_ωB97M-V_kJ_per_mol": -150.4, "centre": "In6", "centre's_charge": 1.6, "centre's_neighbours": [{"atoms": "In6–O5", "group": "O(Si), which leaves", "length_ang": 2.074, "bond_order": 0.48, "charge": -1.08, "hydrogen_bonds_accepted": 0}, {"atoms": "In6–O7", "group": "OH₂", "length_ang": 2.29, "bond_order": 0.27, "charge": -0.72, "hydrogen_bonds_accepted": 0, "angle_from_the_leaving_atom": 85}, {"atoms": "In6–O8", "group": "OH₂", "length_ang": 2.279, "bond_order": 0.27, "charge": -0.73, "hydrogen_bonds_accepted": 0, "angle_from_the_leaving_atom": 86}, {"atoms": "In6–O9", "group": "OH", "length_ang": 2.075, "bond_order": 0.54, "charge": -0.94, "hydrogen_bonds_accepted": 1, "angle_from_the_leaving_atom": 177}, {"atoms": "In6–O12", "group": "OH₂", "length_ang": 2.299, "bond_order": 0.27, "charge": -0.73, "hydrogen_bonds_accepted": 0, "angle_from_the_leaving_atom": 90}, {"atoms": "In6–O13", "group": "OH₂", "length_ang": 2.251, "bond_order": 0.29, "charge": -0.73, "hydrogen_bonds_accepted": 0, "angle_from_the_leaving_atom": 89}]}, {"point": "saddle 1", "what": "Between the two ends of its descents, In6–Cl10 forms.", "unstable_mode_per_cm": "64i", "that_mode_mostly_changes": ["In6–Cl10"], "free_energy_at_25_C_kJ_per_mol": {"ωB97M-V": -63.3, "PBE0-D3(BJ)": -42.9, "r²SCAN-D4": -59.2, "LC-ωPBE-D3(BJ)": -49.4, "ωB97M-V in C-PCM": -80.6}, "energy_without_thermal_terms_by_ωB97M-V_kJ_per_mol": -131.6, "centre": "In6", "centre's_charge": 1.5, "centre's_neighbours": [{"atoms": "In6–O5", "group": "O(Si), which leaves", "length_ang": 2.085, "bond_order": 0.46, "charge": -1.04, "hydrogen_bonds_accepted": 1}, {"atoms": "In6–O7", "group": "OH", "length_ang": 2.049, "bond_order": 0.6, "charge": -0.98, "hydrogen_bonds_accepted": 0, "angle_from_the_leaving_atom": 177}, {"atoms": "In6–O8", "group": "OH₂", "length_ang": 2.345, "bond_order": 0.23, "charge": -0.72, "hydrogen_bonds_accepted": 0, "angle_from_the_leaving_atom": 90}, {"atoms": "In6–O9", "group": "OH₂", "length_ang": 2.36, "bond_order": 0.23, "charge": -0.73, "hydrogen_bonds_accepted": 0, "angle_from_the_leaving_atom": 89}, {"atoms": "In6–Cl10", "group": "Cl", "length_ang": 3.013, "bond_order": 0.27, "charge": -0.68, "hydrogen_bonds_accepted": 2, "angle_from_the_leaving_atom": 87}, {"atoms": "In6–O12", "group": "OH₂", "length_ang": 2.327, "bond_order": 0.25, "charge": -0.74, "hydrogen_bonds_accepted": 0, "angle_from_the_leaving_atom": 90}, {"atoms": "In6–O13", "group": "OH₂", "length_ang": 2.359, "bond_order": 0.23, "charge": -0.73, "hydrogen_bonds_accepted": 0, "angle_from_the_leaving_atom": 89}]}, {"point": "intermediate 1", "what": "an intermediate with the bond whole, and a new group other than water on the metal", "molecules": "InSiH₁₀O₈Cl + 2 H₂O", "free_energy_at_25_C_kJ_per_mol": {"ωB97M-V": -93.1, "PBE0-D3(BJ)": -79.5, "r²SCAN-D4": -92.4, "LC-ωPBE-D3(BJ)": -83.1, "ωB97M-V in C-PCM": -109.4}, "energy_without_thermal_terms_by_ωB97M-V_kJ_per_mol": -168.8, "centre": "In6", "centre's_charge": 1.45, "centre's_neighbours": [{"atoms": "In6–O5", "group": "O(Si), which leaves", "length_ang": 2.141, "bond_order": 0.41, "charge": -1.05, "hydrogen_bonds_accepted": 1}, {"atoms": "In6–O7", "group": "OH₂", "length_ang": 2.326, "bond_order": 0.24, "charge": -0.71, "hydrogen_bonds_accepted": 0, "angle_from_the_leaving_atom": 167}, {"atoms": "In6–O8", "group": "OH₂", "length_ang": 2.272, "bond_order": 0.28, "charge": -0.73, "hydrogen_bonds_accepted": 0, "angle_from_the_leaving_atom": 90}, {"atoms": "In6–O9", "group": "OH₂", "length_ang": 2.287, "bond_order": 0.26, "charge": -0.74, "hydrogen_bonds_accepted": 0, "angle_from_the_leaving_atom": 89}, {"atoms": "In6–Cl10", "group": "Cl", "length_ang": 2.468, "bond_order": 0.66, "charge": -0.56, "hydrogen_bonds_accepted": 0, "angle_from_the_leaving_atom": 99}, {"atoms": "In6–O12", "group": "OH", "length_ang": 2.111, "bond_order": 0.48, "charge": -0.95, "hydrogen_bonds_accepted": 1, "angle_from_the_leaving_atom": 96}]}, {"point": "saddle 2", "what": "Between the two ends of its descents, H18 moves from O8 to O11 and H24 moves from O11 to O5.", "unstable_mode_per_cm": "634i", "that_mode_mostly_changes": ["O11–H18", "O8–H18"], "free_energy_at_25_C_kJ_per_mol": {"ωB97M-V": -65.1, "PBE0-D3(BJ)": -61.9, "r²SCAN-D4": -78.9, "LC-ωPBE-D3(BJ)": -61.6, "ωB97M-V in C-PCM": -84.6}, "energy_without_thermal_terms_by_ωB97M-V_kJ_per_mol": -125.9, "centre": "In6", "centre's_charge": 1.46, "centre's_neighbours": [{"atoms": "In6–O5", "group": "OH(Si), which leaves", "length_ang": 2.278, "bond_order": 0.28, "charge": -0.92, "hydrogen_bonds_accepted": 0}, {"atoms": "In6–O7", "group": "OH₂", "length_ang": 2.303, "bond_order": 0.25, "charge": -0.71, "hydrogen_bonds_accepted": 0, "angle_from_the_leaving_atom": 168}, {"atoms": "In6–O8", "group": "OH₂", "length_ang": 2.177, "bond_order": 0.37, "charge": -0.81, "hydrogen_bonds_accepted": 0, "angle_from_the_leaving_atom": 87}, {"atoms": "In6–O9", "group": "OH₂", "length_ang": 2.291, "bond_order": 0.26, "charge": -0.74, "hydrogen_bonds_accepted": 0, "angle_from_the_leaving_atom": 86}, {"atoms": "In6–Cl10", "group": "Cl", "length_ang": 2.465, "bond_order": 0.66, "charge": -0.56, "hydrogen_bonds_accepted": 0, "angle_from_the_leaving_atom": 95}, {"atoms": "In6–O12", "group": "OH", "length_ang": 2.1, "bond_order": 0.49, "charge": -0.94, "hydrogen_bonds_accepted": 1, "angle_from_the_leaving_atom": 92}], "other_changing_bonds": [{"atoms": "O5–H24", "length_ang": 1.083, "bond_order": 0.55}, {"atoms": "O8–H18", "length_ang": 1.145, "bond_order": 0.49}, {"atoms": "O11–H18", "length_ang": 1.288, "bond_order": 0.36}, {"atoms": "O11–H24", "length_ang": 1.395, "bond_order": 0.28}]}, {"point": "intermediate 2", "what": "an intermediate with the bond whole, and a new group other than water on the metal", "molecules": "InSiH₁₀O₈Cl + 2 H₂O", "free_energy_at_25_C_kJ_per_mol": {"ωB97M-V": -78.0, "PBE0-D3(BJ)": -68.5, "r²SCAN-D4": -81.7, "LC-ωPBE-D3(BJ)": -69.3, "ωB97M-V in C-PCM": -98.7}, "energy_without_thermal_terms_by_ωB97M-V_kJ_per_mol": -147.7, "centre": "In6", "centre's_charge": 1.45, "centre's_neighbours": [{"atoms": "In6–O5", "group": "OH(Si), which leaves", "length_ang": 2.351, "bond_order": 0.23, "charge": -0.88, "hydrogen_bonds_accepted": 0}, {"atoms": "In6–O7", "group": "OH₂", "length_ang": 2.319, "bond_order": 0.24, "charge": -0.72, "hydrogen_bonds_accepted": 0, "angle_from_the_leaving_atom": 171}, {"atoms": "In6–O8", "group": "OH", "length_ang": 2.095, "bond_order": 0.5, "charge": -0.94, "hydrogen_bonds_accepted": 1, "angle_from_the_leaving_atom": 90}, {"atoms": "In6–O9", "group": "OH₂", "length_ang": 2.306, "bond_order": 0.25, "charge": -0.74, "hydrogen_bonds_accepted": 0, "angle_from_the_leaving_atom": 85}, {"atoms": "In6–Cl10", "group": "Cl", "length_ang": 2.487, "bond_order": 0.64, "charge": -0.58, "hydrogen_bonds_accepted": 0, "angle_from_the_leaving_atom": 95}, {"atoms": "In6–O12", "group": "OH", "length_ang": 2.103, "bond_order": 0.48, "charge": -0.93, "hydrogen_bonds_accepted": 1, "angle_from_the_leaving_atom": 89}]}, {"point": "saddle 3", "what": "Between the two ends of its descents, In6–O5 breaks.", "unstable_mode_per_cm": "50i", "that_mode_mostly_changes": ["O5–In6"], "free_energy_at_25_C_kJ_per_mol": {"ωB97M-V": -61.6, "PBE0-D3(BJ)": -56.5, "r²SCAN-D4": -66.5, "LC-ωPBE-D3(BJ)": -54.3, "ωB97M-V in C-PCM": -80.3}, "energy_without_thermal_terms_by_ωB97M-V_kJ_per_mol": -137.0, "centre": "In6", "centre's_charge": 1.46, "centre's_neighbours": [{"atoms": "In6–O5", "group": "OH(Si), which leaves", "length_ang": 2.869, "bond_order": 0.09, "charge": -0.9, "hydrogen_bonds_accepted": 1}, {"atoms": "In6–O7", "group": "OH₂", "length_ang": 2.306, "bond_order": 0.25, "charge": -0.73, "hydrogen_bonds_accepted": 0, "angle_from_the_leaving_atom": 63}, {"atoms": "In6–O8", "group": "OH", "length_ang": 2.083, "bond_order": 0.52, "charge": -0.93, "hydrogen_bonds_accepted": 1, "angle_from_the_leaving_atom": 81}, {"atoms": "In6–O9", "group": "OH₂", "length_ang": 2.264, "bond_order": 0.28, "charge": -0.74, "hydrogen_bonds_accepted": 0, "angle_from_the_leaving_atom": 86}, {"atoms": "In6–Cl10", "group": "Cl", "length_ang": 2.454, "bond_order": 0.69, "charge": -0.55, "hydrogen_bonds_accepted": 0, "angle_from_the_leaving_atom": 167}, {"atoms": "In6–O12", "group": "OH", "length_ang": 2.084, "bond_order": 0.51, "charge": -0.92, "hydrogen_bonds_accepted": 1, "angle_from_the_leaving_atom": 79}]}, {"point": "the products' complex", "molecules": "InH₆O₄Cl + SiH₄O₄ + 2 H₂O", "free_energy_at_25_C_kJ_per_mol": {"ωB97M-V": -78.8, "PBE0-D3(BJ)": -78.7, "r²SCAN-D4": -82.7, "LC-ωPBE-D3(BJ)": -76.8, "ωB97M-V in C-PCM": -95.3}, "energy_without_thermal_terms_by_ωB97M-V_kJ_per_mol": -144.5, "centre": "In6", "centre's_charge": 1.48, "centre's_neighbours": [{"atoms": "In6–O5", "group": "OH(Si), which leaves", "length_ang": 3.922, "bond_order": 0, "charge": -0.96, "hydrogen_bonds_accepted": 0}, {"atoms": "In6–O7", "group": "OH", "length_ang": 2.077, "bond_order": 0.51, "charge": -0.92, "hydrogen_bonds_accepted": 1}, {"atoms": "In6–O8", "group": "OH₂", "length_ang": 2.274, "bond_order": 0.28, "charge": -0.74, "hydrogen_bonds_accepted": 0}, {"atoms": "In6–O9", "group": "OH₂", "length_ang": 2.288, "bond_order": 0.27, "charge": -0.74, "hydrogen_bonds_accepted": 0}, {"atoms": "In6–Cl10", "group": "Cl", "length_ang": 2.416, "bond_order": 0.73, "charge": -0.52, "hydrogen_bonds_accepted": 0}, {"atoms": "In6–O11", "group": "OH", "length_ang": 2.079, "bond_order": 0.51, "charge": -0.93, "hydrogen_bonds_accepted": 1}]}], "barrier": {"at_25_C_kJ_per_mol": {"ωB97M-V": 31.5, "PBE0-D3(BJ)": 23.8, "r²SCAN-D4": 25.8, "LC-ωPBE-D3(BJ)": 28.9, "ωB97M-V in C-PCM": 29.1}, "range_over_the_methods_kJ_per_mol": 7.7, "that_range_as_percent_of_ωB97M-V's_barrier": 24, "by_ωB97M-V_it_runs": "from intermediate 1 to saddle 3", "its_parts_by_ωB97M-V_kJ_per_mol": {"energy_in_a_vacuum": 0.5, "the_continuum": 31.3, "zero_point_energy": -3.3, "thermal_enthalpy": -3.4, "minus_T_times_entropy": 6.4}, "the_same_rise_by_the_structures'_B3LYP-D4_kJ_per_mol": 24.1}, "rates": [{"celsius": 25, "barrier_by_ωB97M-V_kJ_per_mol": 31.5, "log10_of_the_rate_per_second_with_1_mol_per_L_of_etchant_with_its_parts_together": {"ωB97M-V": 7.3, "PBE0-D3(BJ)": 8.6, "r²SCAN-D4": 8.3, "LC-ωPBE-D3(BJ)": 7.7, "ωB97M-V in C-PCM": 7.7}}, {"celsius": 80, "barrier_by_ωB97M-V_kJ_per_mol": 32.7, "log10_of_the_rate_per_second_with_1_mol_per_L_of_etchant_with_its_parts_together": {"ωB97M-V": 8.0, "PBE0-D3(BJ)": 9.3, "r²SCAN-D4": 8.9, "LC-ωPBE-D3(BJ)": 8.4, "ωB97M-V in C-PCM": 8.4}}], "another_path": {"mechanism": "binding first: the metal takes a new group, beside its waters or in place of one, and the bond breaks afterwards", "points": ["the reactants' complex", "saddle 1", "intermediate 1", {"point": "saddle 4", "what": "Between the two ends of its descents, In6–O5 breaks, H18 moves from O8 to O11 and H24 moves from O11 to O5.", "unstable_mode_per_cm": "826i", "that_mode_mostly_changes": ["O5–H24", "O11–H24"], "free_energy_at_25_C_kJ_per_mol": {"ωB97M-V": -54.9, "PBE0-D3(BJ)": -53.4, "r²SCAN-D4": -69.9, "LC-ωPBE-D3(BJ)": -52.1, "ωB97M-V in C-PCM": -73.9}, "energy_without_thermal_terms_by_ωB97M-V_kJ_per_mol": -116.2, "centre": "In6", "centre's_charge": 1.44, "centre's_neighbours": [{"atoms": "In6–O5", "group": "O(Si), which leaves", "length_ang": 2.383, "bond_order": 0.23, "charge": -0.96, "hydrogen_bonds_accepted": 2}, {"atoms": "In6–O7", "group": "OH₂", "length_ang": 2.309, "bond_order": 0.26, "charge": -0.73, "hydrogen_bonds_accepted": 0, "angle_from_the_leaving_atom": 81}, {"atoms": "In6–O8", "group": "OH", "length_ang": 2.129, "bond_order": 0.45, "charge": -0.89, "hydrogen_bonds_accepted": 1, "angle_from_the_leaving_atom": 84}, {"atoms": "In6–O9", "group": "OH₂", "length_ang": 2.286, "bond_order": 0.27, "charge": -0.74, "hydrogen_bonds_accepted": 0, "angle_from_the_leaving_atom": 91}, {"atoms": "In6–Cl10", "group": "Cl", "length_ang": 2.491, "bond_order": 0.64, "charge": -0.58, "hydrogen_bonds_accepted": 0, "angle_from_the_leaving_atom": 175}, {"atoms": "In6–O12", "group": "OH", "length_ang": 2.105, "bond_order": 0.49, "charge": -0.94, "hydrogen_bonds_accepted": 1, "angle_from_the_leaving_atom": 84}], "other_changing_bonds": [{"atoms": "O5–H24", "length_ang": 1.233, "bond_order": 0.39}, {"atoms": "O8–H18", "length_ang": 1.381, "bond_order": 0.28}, {"atoms": "O11–H18", "length_ang": 1.087, "bond_order": 0.56}, {"atoms": "O11–H24", "length_ang": 1.185, "bond_order": 0.44}]}, "the products' complex"], "barrier_at_25_C_kJ_per_mol": {"ωB97M-V": 38.2, "PBE0-D3(BJ)": 26.2, "r²SCAN-D4": 22.5, "LC-ωPBE-D3(BJ)": 31.1, "ωB97M-V in C-PCM": 35.5}}, "net_reaction": {"about": "That bond's reaction with the neutral reagent, between separate molecules in the continuum with no explicit water, each at 1 mol/L but for water, which is pure. Against eight measured equilibria, ωB97M-V's net reactions are 28 kJ/mol (109%) too favourable for the four in which HF replaces a borate's OH, and 6 (47%) off on average for the rest.", "smiles": "Cl + O[Si](O)(O)[O][In]([OH])([OH])<-[OH2] >> O[Si](O)(O)O + [OH][In]([OH])(<-[OH2])[Cl]", "free_energy_at_25_C_kJ_per_mol": {"ωB97M-V": -77.6, "PBE0-D3(BJ)": -80.3, "r²SCAN-D4": -77.4, "LC-ωPBE-D3(BJ)": -74.0, "CCSD(T)": -75.3, "ωB97M-V in C-PCM": -71.3}, "energy_without_thermal_terms_by_ωB97M-V_kJ_per_mol": -67.2}, "starts_in_the_search": 11578, "series": ["M(OH)₂(H₂O)–OSi(OH)₃, in which what changes is the element M", "In(OH)₂(H₂O)–OSi(OH)₃ with each etchant"], "structures_ang": {"the separate cluster": ["O 2.637 -1.007 -1.370", "Si 1.755 -0.518 -0.073", "O 2.946 -0.268 1.030", "O 0.737 -1.738 0.425", "O 0.824 0.752 -0.333", "In -1.187 1.189 -0.263", "O -1.655 2.338 1.352", "O -1.777 -0.872 0.371", "O -1.898 1.380 -2.162", "H 2.163 -1.210 -2.189", "H 2.693 0.093 1.893", "H 1.091 -2.623 0.600", "H -2.436 2.879 1.154", "H -0.930 -1.384 0.488", "H -2.726 1.885 -2.152", "H -2.238 -0.895 1.228"], "the reactants' complex": ["O -2.725 -1.248 -0.805", "Si -2.384 0.299 -1.305", "O -2.932 0.362 -2.858", "O -3.245 1.410 -0.455", "O -0.807 0.483 -1.151", "In 0.616 -0.226 0.181", "O 1.108 1.983 0.533", "O -0.302 -2.285 -0.158", "O 2.094 -0.981 1.426", "Cl -1.622 2.988 1.744", "O 4.240 -0.786 -0.111", "O -0.872 0.008 1.918", "O 2.033 -0.467 -1.551", "H -3.627 -1.595 -0.863", "H -3.044 1.235 -3.261", "H -2.764 1.912 0.245", "H 1.815 2.122 1.185", "H -1.263 -2.144 -0.353", "H 2.066 -0.532 2.285", "H 0.309 2.442 0.901", "H -0.488 -0.239 2.776", "H 4.674 -1.648 -0.199", "H 3.547 -0.902 0.603", "H -1.165 0.954 2.014", "H -0.261 -2.868 0.618", "H 2.965 -0.563 -1.196", "H 2.036 0.286 -2.165"], "saddle 1": ["O -3.324 0.641 -0.916", "Si -2.210 -0.017 0.093", "O -2.266 0.712 1.588", "O -2.690 -1.581 0.193", "O -0.701 0.174 -0.419", "In 1.152 -0.291 0.418", "O 2.922 -0.779 1.328", "O 1.481 1.967 0.957", "O 1.344 -2.071 -1.120", "Cl -0.093 -2.843 1.426", "O -0.015 1.174 -2.820", "O 2.211 0.679 -1.412", "O 0.215 0.056 2.555", "H -3.322 1.601 -1.039", "H -3.070 0.614 2.120", "H -2.004 -2.169 0.583", "H 3.273 -1.588 0.926", "H 1.625 2.530 0.179", "H 0.833 -2.769 -0.661", "H 0.870 -1.900 -1.952", "H 0.741 2.372 1.439", "H 0.101 -0.845 2.909", "H -0.425 0.852 -1.976", "H 1.509 0.924 -2.076", "H 2.804 0.058 -1.865", "H -0.252 2.112 -2.883", "H -0.707 0.387 2.423"], "intermediate 1": ["O 2.713 -2.408 -1.174", "Si 1.187 -1.832 -0.904", "O 0.632 -1.635 -2.442", "O 0.337 -2.986 -0.101", "O 1.153 -0.439 -0.088", "In -0.194 0.148 1.469", "O -1.830 1.131 2.797", "O 0.001 2.323 0.842", "O -1.876 0.293 -0.073", "Cl 1.426 0.446 3.307", "O 1.353 1.841 -1.390", "O -0.950 -1.784 1.857", "O -0.852 0.720 -2.523", "H 3.178 -2.788 -0.415", "H 0.031 -0.870 -2.584", "H -0.190 -2.637 0.684", "H -2.638 1.318 2.289", "H 0.435 2.881 1.508", "H -2.384 -0.533 -0.111", "H -1.560 0.461 -1.004", "H -0.086 1.314 -2.341", "H -2.115 0.546 3.521", "H 1.463 0.940 -0.965", "H 2.232 2.141 -1.666", "H -0.669 -2.092 2.731", "H -1.359 1.126 -3.242", "H 0.564 2.374 0.021"], "saddle 2": ["O 0.362 -2.939 -0.080", "Si 1.205 -1.857 -0.949", "O 2.730 -2.410 -1.197", "O 0.641 -1.614 -2.462", "O 1.171 -0.430 -0.116", "In -0.311 0.229 1.483", "O -2.022 1.117 2.743", "O 0.065 2.266 0.815", "O -1.879 0.256 -0.187", "Cl 1.365 0.340 3.287", "O 1.366 1.782 -1.166", "O -1.003 -1.733 1.766", "O -0.659 0.787 -2.524", "H -0.211 -2.559 0.669", "H 3.195 -2.808 -0.446", "H 0.093 -0.806 -2.610", "H -2.394 0.478 3.375", "H 0.702 2.171 -0.133", "H -2.320 -0.603 -0.281", "H -1.506 0.473 -1.086", "H 0.117 1.330 -2.207", "H -1.768 1.891 3.275", "H 2.217 2.229 -1.275", "H 1.404 0.492 -0.635", "H -0.742 -2.055 2.642", "H -1.060 1.260 -3.268", "H -0.759 2.712 0.565"], "intermediate 2": ["O 0.389 -2.896 0.044", "Si 1.276 -1.876 -0.839", "O 2.794 -2.491 -0.877", "O 0.791 -1.674 -2.384", "O 1.203 -0.402 -0.067", "In -0.306 0.334 1.578", "O -2.051 1.004 2.951", "O -0.112 2.298 0.875", "O -1.883 0.177 -0.097", "Cl 1.405 0.474 3.377", "O 1.211 1.918 -1.324", "O -0.857 -1.668 1.911", "O -0.774 0.553 -2.533", "H -0.140 -2.484 0.819", "H 3.411 -2.156 -1.545", "H 0.152 -0.941 -2.562", "H -2.567 1.742 2.583", "H 0.371 2.826 1.529", "H -2.294 -0.702 -0.113", "H -1.541 0.331 -1.018", "H -0.071 1.211 -2.311", "H -2.696 0.294 3.113", "H 1.944 2.525 -1.503", "H 1.401 0.417 -0.610", "H -0.530 -1.956 2.777", "H -1.266 0.906 -3.290", "H 0.742 2.237 -0.485"], "saddle 3": ["O 0.189 -2.858 -0.216", "Si 1.255 -1.758 -0.741", "O 2.722 -2.488 -0.635", "O 1.068 -1.293 -2.297", "O 1.105 -0.445 0.247", "In -1.395 0.248 1.472", "O 0.402 -0.119 2.869", "O -0.626 2.161 1.175", "O -2.243 0.285 -0.627", "Cl -3.266 0.758 2.975", "O 1.232 2.067 -0.613", "O -1.590 -1.822 1.329", "O -0.409 0.991 -2.439", "H -0.540 -2.499 0.399", "H 3.468 -2.073 -1.094", "H 0.493 -0.508 -2.472", "H 1.073 -0.317 2.179", "H 0.535 2.239 0.104", "H -1.594 0.567 -1.333", "H -2.573 -0.587 -0.900", "H -0.660 1.470 -3.244", "H 0.713 0.687 3.316", "H 1.927 2.735 -0.519", "H 1.341 0.455 -0.103", "H -1.509 -2.216 2.211", "H 0.226 1.568 -1.943", "H -1.343 2.752 0.899"], "the products' complex": ["O -1.494 -1.470 -0.336", "Si -0.196 -2.155 0.372", "O -0.147 -1.789 1.987", "O -0.406 -3.762 0.132", "O 1.224 -1.679 -0.242", "In 0.002 2.037 -0.531", "O -1.773 1.066 -0.062", "O -0.450 1.497 -2.693", "O 0.289 2.526 1.687", "Cl 0.139 4.382 -1.095", "O 1.705 0.846 -0.586", "O -1.302 -0.989 -3.040", "O 1.131 0.411 3.030", "H -1.636 -0.465 -0.185", "H -0.927 -1.987 2.529", "H 0.271 -4.372 0.461", "H -2.046 1.289 0.842", "H -0.737 0.545 -2.844", "H 0.916 3.247 1.858", "H 0.631 1.732 2.202", "H -0.622 -1.562 -3.427", "H 1.417 -0.687 -0.364", "H 2.311 1.119 0.120", "H -1.396 -1.295 -2.106", "H 0.306 1.644 -3.284", "H 2.084 0.269 2.919", "H 0.705 -0.396 2.654"], "saddle 4": ["O 2.248 -1.960 -1.670", "Si 1.174 -1.653 -0.473", "O -0.066 -2.702 -0.542", "O 2.028 -1.757 0.943", "O 0.591 -0.133 -0.470", "In -1.109 0.566 1.046", "O 0.403 -0.265 2.581", "O 0.008 2.376 1.124", "O -2.377 1.350 -0.687", "Cl -2.754 1.269 2.780", "O 1.865 1.901 -0.395", "O -1.862 -1.379 0.765", "O -0.803 0.671 -2.712", "H 1.916 -2.089 -2.571", "H -0.877 -2.307 -0.070", "H 2.410 -2.606 1.213", "H -0.012 -0.813 3.268", "H 1.110 2.262 0.298", "H -1.900 1.157 -1.546", "H -2.496 2.313 -0.656", "H -0.217 0.297 -2.012", "H 1.085 -0.842 2.158", "H 2.695 1.805 0.100", "H 1.350 0.838 -0.492", "H -2.751 -1.331 0.382", "H -1.117 -0.093 -3.220", "H -0.544 3.126 0.857"]}, "run_times": ["search by a learned potential (OrbMol-v2) plus a model of solvation (27 atoms): 978 s on 32 vCPUs (AMD EPYC).", "convergence of saddles, with the descents to their ends, by B3LYP-D4 in C-PCM water, in PySCF, 6 runs (27 atoms): 362 to 957 s each on 16 vCPUs (AMD EPYC, Intel Xeon).", "relaxation of the lowest candidates by B3LYP-D4 in C-PCM water, in PySCF, 5 runs (27 atoms): 335 to 831 s each on 16 vCPUs (AMD EPYC, Intel Xeon).", "search by a learned potential (OrbMol-v2) plus a model of solvation, 6 runs (11 to 27 atoms): 124 to 1,619 s each on 16 vCPUs (AMD EPYC, Intel Xeon).", "vibrations by B3LYP-D4 in C-PCM water, in PySCF, 9 runs (27 atoms): 632 to 780 s each on 32 vCPUs (AMD EPYC, Intel Xeon).", "def2-TZVPD single points in PySCF, in four functionals in SMD water, and in ωB97M-V also in C-PCM and a vacuum, 11 runs (27 atoms): 606 to 949 s each on 8 vCPUs (AMD EPYC, Intel Xeon).", "relaxation of the lowest candidates by B3LYP-D4 in C-PCM water, in PySCF (16 atoms): 322 s on 8 vCPUs (AMD EPYC).", "vibrations by B3LYP-D4 in C-PCM water, in PySCF (16 atoms): 170 s on 16 vCPUs (AMD EPYC).", "relaxation of the lowest candidates by B3LYP-D4 in C-PCM water, in PySCF, 4 runs (2 to 11 atoms): 16 to 324 s each on 4 vCPUs (AMD EPYC).", "vibrations by B3LYP-D4 in C-PCM water, in PySCF, 4 runs (2 to 11 atoms): 7 to 170 s each on 4 vCPUs (AMD EPYC).", "search by a learned potential (OrbMol-v2) plus a model of solvation, 3 runs (2 to 9 atoms): 9 to 236 s each on 4 vCPUs (AMD EPYC).", "def2-TZVPD single points in PySCF, in four functionals in SMD water, and in ωB97M-V also in C-PCM and a vacuum, 5 runs (2 to 16 atoms): 9 to 382 s each on 4 vCPUs (AMD EPYC, Intel Xeon)."]}